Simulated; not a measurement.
{"material": "GaN with La on 8.33% of the cation sites, as a (0001) film at +2% biaxial strain", "series": ["GaN with 4 X on cation sites, in a cell of 48 formula units, as a film at +2% strain: the element X changes", "Wurtzites with 4 La on cation sites, in a cell of 48 formula units, as a film at +2% strain: the host changes", "GaN with 4 La on cation sites, in a cell of 48 formula units, as a film: the strain changes", "GaN with n La on cation sites, in a cell of 48 formula units, as a film at +2% strain: the number n changes"], "method": "Plane-wave PAW DFT in our DFT code, with static nuclei, in a neutral periodic cell of 48 formula units, Ga44La4N48. Structures were searched with the learned potential PET-MAD, which also proposed the steps, and relaxed on r²SCAN+rVV10's forces at the k-point (¼, ¼, ¼). Values in r²SCAN, PBEsol and LDA are each relaxed again in that functional, on its own lattice, and HSE06's are single points on the r²SCAN+rVV10 structures. Energies, gaps and charges are taken on four k-points that include Γ, after a search for lower electronic states, which also tries spin in the main method, and in the others if the gap is narrow. A gap is between the last filled and the first empty level there, a defect's included. The smooth cutoff is centred at 570 eV, or 510 eV in HSE06. The film is a bulk cell with no surfaces, whose plane is held at this strain from the same composition's stress-free wurtzite phase (positive is tensile). Its height is free. The cations are in one fixed quasi-random arrangement. Coordinations are Hoppe's effective ones, with their weighted bond lengths. The layered structure is the wurtzite's own cell, relaxed with each column's mean buckling held at zero, so it needn't be a minimum. Two cells' levels are lined up by the mean electrostatic potential at their N atoms. There is no vibrational, surface or interface energy.", "known_errors": ["The checks against measurements give mean differences, for r²SCAN+rVV10 unless another method is named. Our marks were set beforehand. A value's is in brackets, and changes between compositions or stresses have to be within 50% of their size, with 80% going the right way.", "The lattice constant a, against AlScN and GaScN films: 0.8% off on 13 values (mark 1%); the changes are 31% off; 9 of 9 go the right way. This met our marks.", "The ratio c/a, against AlScN, AlBN, GaScN and ZnMgO films: 0.9% off on 20 values (mark 1.5%); the changes are 33% off; 12 of 12 go the right way. This met our marks.", "The HSE06 gap, against AlScN, AlBN, AlYN and ZnMgO films: 12% off on 13 values (mark 10%); the changes are 39% off; 7 of 8 go the right way. This missed our marks.", "The dopant's share past which rock salt is lower than wurtzite, against where it first appears in films: 33% off on 4 values (mark 25%). This missed our marks. It's 49% against 35 to 40% in AlScN, 37% against 58% in ZnMgO, and 19% against 30% in AlCrN.", "Other dopants weren't checked, nor the effects of vacancies or strain.", "VASP's r²SCAN+rVV10 differs by 1% on 7 energies (of 339 meV per formula unit on average).", "In undoped crystals, on 33 energies (of 350 meV per formula unit on average), the differences from the RPA are 3% for r²SCAN+rVV10, 5% for r²SCAN, 9% for PBEsol, 6% for LDA and 4% for HSE06.", "A doped cell's stress-free phases are searched twice, the second time harder. So a lower form may remain.", "Another quasi-random arrangement of the dopants changed 36 energies between phases by 5% on average, and 27 meV per formula unit at most."], "energy_over_the_wurtzite_phase_meV_per_formula_unit": {"layered hexagonal (held flat)": {"r²SCAN+rVV10": 431.5, "r²SCAN": 427.8, "PBEsol": 405.9, "LDA": 426.2, "HSE06": 433.6, "methods_agree_on_the_sign": "yes"}}, "lowest_of_these": {"r²SCAN+rVV10": "wurtzite", "r²SCAN": "wurtzite", "PBEsol": "wurtzite", "LDA": "wurtzite", "HSE06": "wurtzite"}, "changes": {"from": "GaN with La on 8.33% of the cation sites, as a (0001) film at 0% biaxial strain", "the layered hexagonal (held flat) phase's energy over the wurtzite phase's, in meV per formula unit": {"r²SCAN+rVV10": -76.2, "r²SCAN": -64.6, "PBEsol": -74.1, "LDA": -80.7, "HSE06": -66.7, "methods_agree_on_the_sign": "yes"}, "the wurtzite phase's gap, in eV": {"r²SCAN+rVV10": -0.09, "r²SCAN": -0.09, "PBEsol": -0.07, "LDA": -0.07, "HSE06": -0.11, "methods_agree_on_the_sign": "yes"}, "the wurtzite phase's last filled and first empty levels, in eV": {"HSE06": [-0.05, -0.15]}}, "phases": {"wurtzite": {"search": "PET-MAD relaxed 17 starts, of which 17 kept this phase, and r²SCAN+rVV10 refined 1.", "r²SCAN+rVV10": {"a_A": 3.313, "c_A": 5.185, "c_over_a": 1.565, "mean_u": 0.3842, "least_and_most_buckling_of_a_column_A": [0.4, 0.67], "volume_per_cation_site_A3": 24.65, "by_element": {"Ga": {"coordination": 4.0, "bond_A": 1.974, "bader_charge_e": 1.64}, "La": {"coordination": 4.2, "bond_A": 2.353, "bader_charge_e": 1.87}, "N": {"coordination": 3.8, "bond_A": 1.98, "bader_charge_e": -1.66}}, "mean_stress_in_the_plane_GPa": 6.9}, "r²SCAN": {"a_A": 3.321, "c_A": 5.198}, "PBEsol": {"a_A": 3.318, "c_A": 5.189}, "LDA": {"a_A": 3.287, "c_A": 5.143}, "gap_eV": {"r²SCAN+rVV10": 1.79, "r²SCAN": 1.79, "PBEsol": 1.36, "LDA": 1.54, "HSE06": 2.69}}, "layered hexagonal (held flat)": {"r²SCAN+rVV10": {"a_A": 3.313, "c_A": 5.018, "c_over_a": 1.514, "mean_u": 0.5, "least_and_most_buckling_of_a_column_A": [0.0, 0.0], "volume_per_cation_site_A3": 23.85, "by_element": {"Ga": {"coordination": 3.3, "bond_A": 1.905, "bader_charge_e": 1.67}, "La": {"coordination": 4.1, "bond_A": 2.308, "bader_charge_e": 1.85}, "N": {"coordination": 3.1, "bond_A": 1.904, "bader_charge_e": -1.69}}, "mean_stress_in_the_plane_GPa": -6.3}, "r²SCAN": {"a_A": 3.321, "c_A": 5.083}, "PBEsol": {"a_A": 3.318, "c_A": 5.004}, "LDA": {"a_A": 3.287, "c_A": 4.948}, "gap_eV": {"r²SCAN+rVV10": 1.89, "r²SCAN": 1.87, "PBEsol": 1.45, "LDA": 1.68, "HSE06": 2.68}, "last_filled_and_first_empty_levels'_shifts_from_the_wurtzite_phase_eV": {"HSE06": [0.18, 0.17]}}}, "r²SCAN+rVV10_structure_of_the_wurtzite_phase": {"cell_A": [[9.94, 0.0, 0.0], [0.0, 11.478, 0.0], [0.0, 0.0, 10.371]], "fractional_positions": {"Ga": "0.9986 0.0032 0.0002; 0.1641 0.2510 0.9981; 0.0018 0.1670 0.2510; 0.1532 0.4139 0.2451; 0.9920 0.9993 0.5010; 0.1577 0.2529 0.5005; 0.9994 0.1673 0.7494; 0.1607 0.4201 0.7559; 0.9974 0.5010 0.0004; 0.1633 0.7498 0.0008; 0.0035 0.6684 0.2510; 0.1558 0.9159 0.2449; 0.9909 0.4973 0.5016; 0.1554 0.7559 0.5012; 0.0007 0.6650 0.7501; 0.1606 0.9157 0.7589; 0.3315 0.0008 0.0034; 0.5007 0.2457 0.0075; 0.3281 0.1756 0.2462; 0.5121 0.4029 0.2493; 0.5096 0.2421 0.4931; 0.3297 0.1573 0.7554; 0.3302 0.5027 0.0131; 0.4929 0.7545 0.9925; 0.3262 0.6864 0.2481; 0.5028 0.9222 0.2427; 0.5085 0.7550 0.5094; 0.3241 0.6719 0.7539; 0.5010 0.9169 0.7572; 0.6697 0.0008 0.9990; 0.8344 0.2485 0.9998; 0.6726 0.1618 0.2495; 0.8376 0.4076 0.2517; 0.6779 0.9953 0.4989; 0.8340 0.2478 0.4999; 0.6688 0.1552 0.7477; 0.8410 0.4155 0.7521; 0.6700 0.4932 0.0031; 0.8421 0.7552 0.9964; 0.8417 0.9221 0.2500; 0.6825 0.4983 0.5061; 0.8361 0.7504 0.5079; 0.6744 0.6704 0.7534; 0.8372 0.9174 0.7511", "La": "0.3349 0.9995 0.4892; 0.4996 0.4074 0.7475; 0.3283 0.5047 0.4720; 0.6648 0.6714 0.2431", "N": "0.0004 0.0071 0.1879; 0.1624 0.2519 0.1856; 0.9981 0.1626 0.4419; 0.1310 0.4050 0.4298; 0.0003 0.0023 0.6920; 0.1676 0.2508 0.6931; 0.9997 0.1674 0.9386; 0.1649 0.4179 0.9472; 0.9943 0.5027 0.1887; 0.1609 0.7515 0.1879; 0.9972 0.6619 0.4425; 0.1344 0.9088 0.4302; 0.9998 0.4992 0.6919; 0.1606 0.7546 0.6922; 0.0009 0.6652 0.9386; 0.1632 0.9167 0.9486; 0.3286 0.0053 0.2002; 0.5029 0.2401 0.1938; 0.3301 0.2007 0.4299; 0.5336 0.4039 0.4433; 0.3279 0.9921 0.7161; 0.4985 0.2105 0.6774; 0.3323 0.1682 0.9454; 0.4953 0.4155 0.9713; 0.3323 0.5038 0.2086; 0.4725 0.7689 0.1745; 0.3332 0.7091 0.4353; 0.5348 0.9050 0.4277; 0.3087 0.5135 0.6988; 0.4993 0.7503 0.7003; 0.3289 0.6674 0.9435; 0.5015 0.9214 0.9445; 0.6722 0.9991 0.1870; 0.8373 0.2447 0.1900; 0.6743 0.1587 0.4382; 0.8352 0.4118 0.4408; 0.6705 0.9919 0.6904; 0.8314 0.2485 0.6906; 0.6669 0.1672 0.9392; 0.8352 0.4135 0.9407; 0.6737 0.4736 0.1870; 0.8619 0.7662 0.1817; 0.6698 0.6641 0.4684; 0.8361 0.9128 0.4405; 0.6935 0.5105 0.6932; 0.8393 0.7538 0.6970; 0.6678 0.6671 0.9504; 0.8350 0.9200 0.9391"}}, "run_times": ["one phase's search with PET-MAD, and its r²SCAN+rVV10 relaxations in our DFT code (96 atoms): 190 s on 4 vCPUs (AMD EPYC).", "one phase's search with PET-MAD, and its r²SCAN+rVV10 relaxations in our DFT code (96 atoms): 157 s on 8 vCPUs (AMD EPYC).", "one phase's r²SCAN+rVV10 relaxations in our DFT code as a clamped film, with starts and steps from PET-MAD (96 atoms): 128 s on 8 vCPUs (AMD EPYC).", "one route's r²SCAN+rVV10 relaxations and elastic bands in our DFT code, with starts and steps from PET-MAD (96 atoms): 2,559 s on 8 vCPUs (Intel Xeon).", "r²SCAN+rVV10 single points in our DFT code, with a search for lower electronic states and Bader charges (96 atoms): 2,100 s on 8 vCPUs (Intel Xeon).", "the phases, bands and saddle relaxed again in r²SCAN, in our DFT code, with steps from PET-MAD (96 atoms): 762 s on 8 vCPUs (AMD EPYC).", "r²SCAN single points in our DFT code, with a search for lower electronic states (96 atoms): 466 s on 8 vCPUs (Intel Xeon).", "the phases, bands and saddle relaxed again in PBEsol, in our DFT code, with steps from PET-MAD (96 atoms): 659 s on 8 vCPUs (AMD EPYC).", "PBEsol single points in our DFT code, with a search for lower electronic states (96 atoms): 80 s on 8 vCPUs (AMD EPYC).", "the phases, bands and saddle relaxed again in LDA, in our DFT code, with steps from PET-MAD (96 atoms): 519 s on 8 vCPUs (AMD EPYC).", "LDA single points in our DFT code, with a search for lower electronic states (96 atoms): 83 s on 8 vCPUs (Intel Xeon).", "HSE06 single points in our DFT code, with a search for lower electronic states (96 atoms): 1,663 s on 16 vCPUs (Intel Xeon)."]}